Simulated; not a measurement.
{"formula": "GeSb2Te4", "space_group": "R-3m", "property": "surface energy and band edges", "of": {"face": "(0 0 0 1)", "termination": "Te, with Sb at 1.70 Å beneath it as cut"}, "method": {"name": "r²SCAN+rVV10 on a slab, with HSE06 for the band edges that are marked so", "program": "dft", "known_error": "In our tests on ten faces, ionisation energies were on average 0.4 eV off in HSE06 and 0.8 in r²SCAN, and up to 1.1 and 1.7 too low (MgO), and seven faces' affinities 0.3 and 0.4 eV off on average, and up to 0.9 and 1.2; the surface energy is untested."}, "notes": ["Layers, chains or molecules can stay where the learned potential left them, with forces under the limit, so the outer atoms' moves are unsure.", "The cut breaks no bond between nearest neighbours.", "The slab is bare and stoichiometric. A learned potential (PET-OMat) chose its cut and starting positions, from which r²SCAN+rVV10 relaxed it, with its middle held. A reconstruction may have been missed.", "The remaining notes are on the crystal's structure and ground state.", "Without spin–orbit coupling, a narrow gap in r²SCAN+rVV10 of a compound of Sb, Te, Hg or Tl can be too wide as well as too narrow.", "With spin–orbit coupling a gap in r²SCAN+rVV10 is usually too narrow, so it needn't be nearer the real one than the gap without."], "caution": "Some of these results are doubtful; see the notes after them.", "structure": {"cell": {"a": 4.26, "c": 41.376}, "sites": [["Ge", "3a", 0, 0, 0], ["Sb", "6c", 0, 0, 0.4224], ["Te", "6c", 0, 0, 0.1302], ["Te", "6c", 0, 0, 0.2928]], "relaxed_in": "r²SCAN+rVV10", "starting_structure": "a calculated one from the Alexandria database", "slab": {"atoms": 14, "thickness_A": 27.6, "surface_cell": {"a": 4.26, "b": 4.26, "gamma": 120.0}}}, "values": {"surface_energy_J_per_m2": 0.16, "cleavage_energy_meV_per_A2": 19.9, "ionisation_energy_eV": 4.57, "electron_affinity_eV": 4.25, "ionisation_energy_hse06_eV": 4.65, "electron_affinity_hse06_eV": 4.13, "gap_at_face_eV": 0.33, "tensile_surface_stress_averaged_over_directions_N_per_m": 0.2, "outer_atoms_move_out_from_slab_middle_A": {"Te": -0.01}}, "ground_state": {"method": "r²SCAN+rVV10", "program": "dft", "energy_above_hull_meV_per_atom": 8, "magnetic_order": "none"}, "notes_on_the_results": {"notes": ["The values leave out spin–orbit coupling, which takes the crystal's gap from 0.33 to 0.00 eV, and can move both band edges. If it inverts the bands, the real face may have states that cross the gap."]}, "run_times": {"this_property": ["The learned potential PET-OMat, first guess at the structure, which DFT may not use (7 atoms): 15 s on 4 vCPUs (AMD EPYC).", "The learned potential PET-OMat, screening and relaxations of candidate slabs, 3 runs (at most 128 atoms): from 35 s (1 face) to 4.9 min (15 faces) on 16 vCPUs, summing to 6.3 min.", "r²SCAN+rVV10 relaxation in a fixed cell (7 atoms, 36 k-points, cell with vacuum, 3 steps): 34 s on 4 vCPUs (AMD EPYC).", "r²SCAN+rVV10 relaxation in a fixed cell, 7 runs (cell with vacuum): from 29 s (14 atoms, 36 k-points, 3 steps) to 2.1 h (84 atoms, 15 k-points, 7 steps) on 16 vCPUs, summing to 2.7 h.", "r²SCAN+rVV10 single point, 6 runs: from 13 s (7 atoms, 16 k-points, cell with vacuum) to 2.3 min (28 atoms, 4 k-points, cell with vacuum) on 4 vCPUs, summing to 4.4 min.", "r²SCAN+rVV10 single point, 7 runs: from 26 s (7 atoms, 182 k-points) to 13 min (56 atoms, 28 k-points, cell with vacuum) on 16 vCPUs, summing to 20 min.", "r²SCAN+rVV10 single point (84 atoms, 28 k-points, cell with vacuum): 4.7 min on 32 vCPUs (AMD EPYC).", "r²SCAN+rVV10 single point with band energies, 2 runs (cell with vacuum): 16 s (14 atoms, 49 k-points, bands at 16 k-points) and 4.0 min (42 atoms, 14 k-points, bands at 15 k-points) on 16 vCPUs.", "r²SCAN+rVV10 single point with band energies (7 atoms, 100 k-points, bands at 1 k-point): 11 s on 4 vCPUs (AMD EPYC).", "r²SCAN+rVV10 single point with band energies (84 atoms, 28 k-points, bands at 14 k-points, cell with vacuum): 25 min on 32 vCPUs (Intel Xeon).", "HSE06 single point with band energies (7 atoms, 100 k-points, bands at 8 k-points): 2.6 min on 16 vCPUs (Intel Xeon).", "HSE06 single point, 2 runs (cell with vacuum): 12 s (7 atoms, 16 k-points) and 9.8 min (28 atoms, 4 k-points) on 16 vCPUs (AMD EPYC).", "HSE06 single point (56 atoms, 6 k-points, cell with vacuum): 69 min on 32 vCPUs (AMD EPYC).", "Together these used 107 vCPU-hours.", "These runs were for 4 cuts of its faces together."]}}